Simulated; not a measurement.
{"formula": "KCrV2O7", "space_group": "P2/c", "property": "electric field gradients and quadrupole couplings", "method": {"name": "r²SCAN+U (U = 1 eV on Cr and 1 eV on V)", "program": "dft", "known_error": "In our tests on 74 crystals, none a known magnet or with a U, 83 quadrupole couplings lay typically 10% from the measured ones, but small ones can be far off, and in four salts with nearly degenerate d orbitals Fe's Mössbauer splittings were mostly 1.6 to 3 times too large."}, "notes": ["The gradients are for atoms at rest. Vzz is the tensor's principal value of largest size. A coupling is the size of eQVzz/h, for the isotope's tabulated quadrupole moment Q (Stone, IAEA, INDC(NDS)-0833, 2021). A site's number counts its element's sites in the structure's order.", "The gradients are those of the magnetic state, whose order, uneven filling of the orbitals or slight distortion can give a site a gradient or an asymmetry that the structure's symmetry forbids. Where it makes a site's atoms differ, the largest is given. An NQR line leaves out the hyperfine field of that order, which would split it.", "The remaining notes are on the crystal's structure and ground state.", "In our tests on oxides, the gap in r²SCAN with a U missed measured ones by 0.5 eV on average, and was about as often too wide as too narrow.", "r²SCAN+U can choose the wrong magnetic order, or give one to a crystal that really has none."], "caution": "Some of these results are doubtful; see the notes after them.", "structure": {"cell": {"a": 8.107, "b": 4.846, "c": 6.859, "beta": 101.44}, "sites": [["K", "2e", 0, 0.3966, 0.25], ["Cr", "2b", 0.5, 0.5, 0], ["V", "4g", 0.3237, 0.0023, 0.1225], ["O", "2f", 0.5, 0.7138, 0.25], ["O", "4g", 0.1424, 0.1302, 0.6195], ["O", "4g", 0.2875, 0.3223, 0.0193], ["O", "4g", 0.3842, 0.1594, 0.3869]], "relaxed_in": "r²SCAN+U (U = 1 eV on Cr and 1 eV on V)", "starting_structure": "a calculated one from the Materials Project"}, "values": {"sites": {"K": {"Vzz_1e21_V_per_m2": -1.27, "asymmetry": 0.8, "isotope": "39K", "quadrupole_coupling_size_MHz": 1.85, "highest_NQR_line_MHz": 1.02}, "Cr": {"Vzz_1e21_V_per_m2": 2.54, "asymmetry": 0.91, "isotope": "53Cr", "quadrupole_coupling_size_MHz": 9.21, "highest_NQR_line_MHz": 5.2}, "V": {"Vzz_1e21_V_per_m2": -4.26, "asymmetry": 0.29, "Vzz_axis": "at 62° to its shortest bond (to O)", "isotope": "51V", "quadrupole_coupling_size_MHz": 5.35, "highest_NQR_line_MHz": 1.14}, "O1": {"Vzz_1e21_V_per_m2": -3.85, "asymmetry": 0.12, "isotope": "17O", "quadrupole_coupling_size_MHz": 2.38, "highest_NQR_line_MHz": 0.712}, "O2": {"Vzz_1e21_V_per_m2": 1.86, "asymmetry": 0.68, "isotope": "17O", "quadrupole_coupling_size_MHz": 1.15, "highest_NQR_line_MHz": 0.322}, "O3": {"Vzz_1e21_V_per_m2": -2.14, "asymmetry": 0.26, "isotope": "17O", "quadrupole_coupling_size_MHz": 1.33, "highest_NQR_line_MHz": 0.393}, "O4": {"Vzz_1e21_V_per_m2": -5.67, "asymmetry": 0.57, "isotope": "17O", "quadrupole_coupling_size_MHz": 3.51, "highest_NQR_line_MHz": 0.996}}}, "ground_state": {"method": "r²SCAN+U", "program": "dft", "energy_above_hull_meV_per_atom": 2, "magnetic_order": "ferromagnetic", "kind_of_order_is_decided_in_this_method": false}, "notes_on_the_results": {"notes": ["By Löwdin's projections, V's d orbitals hold 3.23 electrons, and dxy + dx²−y² − (dxz + dyz)/2 − dz² is −0.09, with z along the axis of Vzz. These counts move charge from anions to cations, so they compare only between sites with like neighbours, and to about 0.03 electron. A positive imbalance makes Vzz more positive, but uneven p orbitals, which aren't counted, often outweigh it.", "Where the asymmetry is near 1, Vzz's sign and axis say little.", "The remaining notes are on the crystal's structure and ground state.", "The magnetic order is undecided, since the lowest states are too close to rank with confidence."]}, "run_times": {"this_property": ["r²SCAN+U single point with electric field gradients (22 atoms, 192 k-points, spin-polarised): 37 s on 16 vCPUs (AMD EPYC).", "r²SCAN+U single point (22 atoms, 192 k-points, spin-polarised): 43 s on 16 vCPUs (AMD EPYC).", "Together these used 21 vCPU-minutes."]}}